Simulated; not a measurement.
{"formula": "RbPb2CeBr8", "space_group": "P2/m", "property": "effective masses", "method": {"name": "r²SCAN+U without spin–orbit coupling or phonons, as the bare bands' conductivity masses, averaged over each edge's carriers at 300 K", "program": "The DFT code and BoltzTraP2 26.3.1"}, "notes": ["A carrier's mass is the harmonic mean over directions.", "The distance to the next band is the least at one k-point, among the states within 0.1 eV of the edge.", "A density-of-states mass is that of one band with both spins which would hold as many carriers.", "Spin–orbit coupling on its heavy atoms can change the masses markedly.", "The moments are held in their order, which a real crystal may have lost at 300 K. Another order, even of nearly the same energy, can halve or double a heavy mass.", "Values are capped at 50 mₑ. A heavier mass is only rough, and the interpolation's noise can make it far too light.", "These masses can depend strongly on the U, and with the same U two codes differed by a quarter in one of our tests. Real carriers in such a crystal may hop as small polarons, which are left out.", "Coordinates of k are in the reciprocal axes of the conventional cell.", "The remaining notes are on the crystal's structure and ground state.", "In our tests on UO₂, CeO₂ and CeF₃, the gap in r²SCAN+U was about 1 to 3 eV too narrow (against the measured gaps in Chen and Kaltsoyannis, J. Phys. Chem. C 126, 11426, 2022; Lukens et al., Chemical Science, 2023; and Itoh et al., Journal of Luminescence, 2009).", "With spin–orbit coupling a gap in r²SCAN+U is usually too narrow, so it needn't be nearer the real one than the gap without.", "r²SCAN+U can choose the wrong magnetic order, or give one to a crystal that really has none."], "caution": "Some of these results are doubtful; see the notes after them.", "values": {"electron_mass_mₑ": 20, "electron_masses_by_direction_mₑ": {"along [101]": 8.1, "at 4° from [10−1]": 42, "along b": "over 50"}, "electron_density_of_states_mass_mₑ": 10, "effective_density_of_conduction_states_at_300_K_per_cm3": 8e+20, "conduction_bottom_at": "zone-boundary point k = (0.5, 0.5, −0.5)", "distance_to_the_next_conduction_band_of_its_spin_eV": 0.0, "distance_to_the_conduction_bottom_of_the_other_spin_eV": 0.55, "hole_mass_mₑ": "over 50", "hole_masses_by_direction_mₑ": {"at 21° from [101]": "over 50", "at 18° from [10−1]": "over 50", "along b": "over 50"}, "hole_density_of_states_mass_mₑ": 19, "effective_density_of_valence_states_at_300_K_per_cm3": 2.1e+21, "valence_top_at": "zone-boundary point k = (0, 0.5, 0)", "distance_to_the_next_valence_band_of_its_spin_eV": 0.78, "distance_to_the_valence_top_of_the_other_spin_eV": 0.78}, "structure": {"cell": {"a": 6.937, "b": 9.351, "c": 7.259, "beta": 90.74}, "sites": [["Rb", "1a", 0, 0, 0], ["Pb", "2l", 0.5, 0.2466, 0.5], ["Ce", "1b", 0, 0.5, 0], ["Br", "2m", 0.2648, 0, 0.6203], ["Br", "2n", 0.2433, 0.5, 0.6667], ["Br", "4o", 0.2527, 0.2802, 0.154]], "relaxed_in": "r²SCAN+U (U = 1 eV on Ce)", "starting_structure": "a calculated one from the Alexandria database"}, "ground_state": {"method": "r²SCAN+U", "program": "dft", "energy_above_hull_meV_per_atom": 50, "magnetic_order": "ferromagnetic", "kind_of_order_is_decided_in_this_method": false}, "notes_on_the_results": {"notes": ["Electrons, whose edge lies at the zone-boundary point k = (0.5, 0.5, −0.5): 8.11 mₑ along [101], 42.3 at 4° from [10−1] and 210 along b, with a harmonic mean of 19.8. Their density-of-states mass, that of one band with both spins which would hold as many carriers as all their valleys do, is 10.1 mₑ. At the edge's own wavevector, the next band of its spin lies 0.06 eV higher. Among the states within 0.1 eV of the edge, that vertical distance falls to zero. The other spin's edge lies about 0.55 eV higher.", "The valence band comes within 0.02 eV of its top at the zone-boundary point k = (0.5, 0.5, −0.5) too.", "Holes, whose edge lies at the zone-boundary point k = (0, 0.5, 0): 23000 mₑ at 21° from [101], 35000 at 18° from [10−1] and over 100000 along b, with a harmonic mean of 39000. Their band comes within 0.02 eV of that edge at the zone-boundary point k = (0.5, 0.5, −0.5), where the gap counts as direct. Their density-of-states mass, that of one band with both spins which would hold as many carriers as all their valleys do, is 18.8 mₑ. At the edge's own wavevector, the next band of its spin lies 1.07 eV lower. Among the states within 0.1 eV of the edge, that vertical distance falls to about 0.78 eV. The other spin's edge lies about 0.78 eV lower.", "HSE06 puts the conduction bottom at zone-boundary point k = (0.5, 0, 0), so the electrons' masses may differ from these.", "HSE06 puts the valence top at zone-boundary point k = (0.5, 0, 0), so the holes' masses may differ from these.", "The gap of these bands, 2.08 eV, is well under HSE06's, 3.85, so their edges may be other states than the real ones, or have other shapes.", "The conduction band may be cerium's 4f, which r²SCAN misplaces.", "The remaining notes are on the crystal's structure and ground state.", "The magnetic order is undecided, since the lowest states are too close to rank with confidence."], "on_the_method": {"known_error": "We have no test on magnets or on bands as narrow as its electrons' and holes', whose masses depend strongly on the functional and the U, and whose real carriers often hop as small polarons."}}, "run_times": {"this_property": ["r²SCAN+U single point with band energies, 4 runs (12 atoms, 96 k-points, spin-polarised): from 23 s (bands at 40 k-points) to 3.0 min (bands at 320 k-points) on 16 vCPUs, summing to 8.3 min.", "BoltzTraP2, band interpolation and Boltzmann transport (12 atoms, 4 bands, 201 irreducible k-points): 3 s on 4 vCPUs (AMD EPYC).", "Together these used 2.2 vCPU-hours."]}}